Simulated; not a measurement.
{"material": "amorphous SiO₂/largely crystalline HfO₂ with an oxide layer of 50% Nd and 50% W", "family": "dipole layers between amorphous silica and largely crystalline hafnia", "design": {"dopant": "W", "codopant": "Nd", "share": 50}, "added_cations_1e14_per_cm2": {"Nd": 3.63, "W": 3.63}, "method": "Learned potentials made this structure. NEP89 quenched the two films, and PET-MAD relaxed them, and then, with every mass set to 25 u, melted the middle of the stack at 5000 K, held it at 3200 K for 4.5 ps, cooled it to 1400 K in 9 ps and then to 100 K, and relaxed it. r²SCAN in our DFT code at 500 eV (PAW, Γ point, dipole correction) then relaxed it for up to 12 steps, towards 0.12 eV/Å. Atoms tagged 0 stayed where the potentials put them, and those tagged 2 moved as one body. The undoped stacks' and crystalline oxides' values were calculated beforehand in our DFT code, with the same PAW files. A threshold shift is the vacuum step of a blank, which is the same stack with a layer of HfO₂, less this stack's. The learned potential is poor for open 4f shells, so it melted La in place of Nd, and only the DFT relaxation tells the two apart. There Nd is trivalent, with its 4f electrons held in the core, so their levels are left out of the gap.", "check_against_measurements": "This method missed its check: for six elements, differences between mean shifts were 0.32 V off, where 0.25 was allowed and predicting no change gives 0.44. That supports a large change's direction, and not its size. The other quantities are unchecked. No measured shift was compared for Nd. No measured shift was compared for W.", "limits": "There is no silicon channel, gate metal or fixed charge, and the layer was put at the interface by hand. The potentials have no explicit long-range electrostatics. PET-MAD's energies favour large dipoles more than r²SCAN's do, so it probably exaggerates differences between layers. The slab's free faces can set its gap. The melt's height is fixed by an assumed volume for each oxide, which the added thickness mostly repeats.", "note": "This is one small glass. Its step scatters from glass to glass by 0.6 to 1.2 V, depending on the layer, so only the mean of many is a prediction. A state's shares are as our DFT code divides it among the atoms, and another division would give other shares.", "caution": "Some of these results are doubtful; see the notes after them.", "zero_of_the_shifts": "The blank only adds HfO₂ to HfO₂, which should shift nothing, yet its vacuum step lies 0.26 ± 0.05 V from that of the stack with no layer, for an unknown cause. So the zero of these shifts is unsure by about that much, and those from the blank were mostly more negative than the measured ones.", "threshold_shift_of_all_cells_V": {"mean": -0.322, "standard_error": 0.081, "cells": 128, "mean_from_the_stack_with_no_layer": -0.058}, "r2SCAN": {"vacuum_step_hafnia_less_silica_eV": -1.687, "slab_gap_eV": 2.649, "highest_filled_state_shares": {"Si": 0.03, "O": 0.95, "Hf": 0.0, "Nd": 0.02, "W": 0.0}, "lowest_empty_state_shares": {"Si": 0.0, "O": 0.37, "Hf": 0.05, "Nd": 0.0, "W": 0.58}, "threshold_shift_V": -0.23, "largest_force_left_eV_per_angstrom": 0.106, "dopants": {"Nd": {"effective_coordination_number": 5.97, "oxygen_bond_angstrom": 2.386, "share_of_its_oxygens_on_Si": 0.32, "share_of_its_oxygens_on_Hf": 0.59}, "W": {"effective_coordination_number": 4.67, "oxygen_bond_angstrom": 1.857, "share_of_its_oxygens_on_Si": 0.2, "share_of_its_oxygens_on_Hf": 0.5}}, "Si_O_Si_bridges": 41, "oxygens_on_one_Si": 14, "O_O_bonds": 0}, "structure_from_the_learned_potentials": {"cell_angstrom": [10.5, 10.5, 30.0], "elements": "Si Si O O Si O Si O O O O O Si O O O Si O O O O Si O O Si O O O O O Si O O O O O O Si O O Si O O O Si O O O O O O Si O Si O O O Si O Si Si O Si Si Si Si Si O Si O Si O O O O Hf O Hf O O Hf O O Hf Hf Hf O Hf Hf O Hf O O O O O O O O Hf Hf O O O Hf Hf O Hf O O O O O Hf O O Hf Hf O O O Hf O O O O O Hf O O O Hf Hf O O O O Hf Hf Hf O O O O O O Nd O O Nd O O Nd O W O O W O O O O W O W O O O O Nd", "tags": "11101100101010010100111100111001100011101110011100100000011110100000011022212222111112112111122221212221221222112112221111211121112221221121212111111111111111111111111111", "positions_angstrom": [[0.573, 8.076, 10.713], [6.403, 9.053, 16.452], [9.754, 7.498, 9.953], [8.092, 8.083, 7.724], [0.074, 2.278, 8.962], [8.016, 3.079, 16.333], [3.524, 4.917, 7.749], [3.116, 3.634, 6.805], [7.981, 9.703, 10.536], [4.098, 6.416, 5.257], [9.466, 9.656, 19.036], [0.769, 2.7, 5.828], [7.276, 8.511, 11.411], [2.774, 8.664, 6.227], [2.64, 6.227, 7.39], [7.563, 1.67, 9.755], [5.498, 5.743, 5.89], [0.158, 2.842, 10.513], [1.29, 6.825, 5.302], [4.812, 10.078, 5.821], [2.073, 7.892, 10.018], [4.264, 4.704, 10.636], [6.815, 7.324, 10.404], [1.971, 2.367, 12.456], [6.309, 0.128, 6.016], [5.06, 5.32, 7.396], [6.407, 7.546, 17.169], [3.632, 6.008, 11.416], [3.364, 4.522, 9.299], [6.863, 2.955, 7.459], [2.055, 2.389, 6.784], [5.046, 1.828, 9.017], [8.312, 7.92, 12.493], [10.346, 6.828, 7.643], [1.585, 2.335, 8.342], [8.13, 5.674, 8.737], [1.162, 7.182, 12.066], [4.654, 9.746, 11.935], [2.966, 1.236, 10.36], [6.619, 6.899, 5.833], [8.684, 0.628, 10.321], [9.898, 0.798, 9.23], [4.916, 10.018, 10.36], [3.594, 10.123, 8.256], [2.75, 7.057, 5.996], [8.055, 5.177, 11.421], [5.787, 4.938, 10.158], [4.183, 0.718, 12.559], [6.418, 1.572, 5.256], [9.166, 7.465, 5.402], [6.11, 9.183, 12.365], [3.431, 10.082, 6.65], [10.021, 4.987, 5.891], [7.791, 7.989, 6.116], [2.642, 0.963, 6.286], [6.151, 4.342, 5.282], [6.517, 0.387, 7.6], [2.725, 7.351, 11.455], [8.017, 9.198, 16.058], [3.383, 1.935, 11.767], [4.115, 0.563, 9.433], [9.66, 3.036, 7.811], [7.219, 5.72, 10.183], [9.029, 7.041, 8.563], [10.364, 6.546, 6.032], [6.956, 3.012, 5.826], [6.589, 1.735, 8.486], [8.534, 3.008, 5.429], [9.867, 3.431, 6.237], [9.147, 1.174, 11.816], [8.917, 4.224, 17.005], [7.341, 9.453, 5.563], [5.979, 7.416, 24.738], [8.372, 9.165, 22.73], [3.172, 0.416, 24.685], [9.079, 7.463, 16.595], [5.65, 2.166, 22.927], [9.788, 0.412, 23.216], [5.979, 0.416, 24.738], [3.122, 9.167, 22.728], [0.247, 7.575, 19.275], [0.588, 7.728, 17.164], [4.191, 3.878, 21.065], [3.062, 2.196, 20.617], [0.23, 3.694, 19.183], [7.123, 9.165, 24.315], [1.383, 9.439, 19.134], [8.056, 2.274, 20.61], [4.537, 7.416, 23.211], [7.018, 3.912, 20.773], [2.933, 9.157, 20.68], [9.646, 0.394, 21.125], [1.452, 1.834, 18.999], [5.65, 5.665, 22.926], [3.121, 2.167, 22.729], [0.73, 0.413, 24.741], [3.121, 5.669, 22.729], [0.234, 9.506, 11.32], [8.42, 3.917, 24.69], [8.225, 5.581, 20.337], [1.875, 5.663, 24.316], [5.979, 3.917, 24.74], [0.4, 9.164, 22.928], [6.499, 6.146, 19.66], [7.124, 5.665, 24.316], [1.874, 2.164, 24.316], [0.848, 5.661, 19.313], [7.124, 2.165, 24.316], [0.729, 3.914, 24.744], [3.17, 3.916, 24.684], [4.252, 7.517, 21.018], [4.129, 9.324, 19.111], [8.371, 2.167, 22.732], [5.071, 7.454, 19.009], [8.575, 4.352, 18.647], [3.171, 7.416, 24.687], [9.787, 7.414, 23.216], [4.538, 3.917, 23.212], [7.046, 0.488, 20.909], [9.581, 3.876, 20.967], [6.91, 1.909, 18.886], [2.668, 5.611, 20.636], [0.399, 5.664, 22.929], [4.277, 1.952, 19.061], [1.653, 0.459, 21.053], [9.333, 7.469, 20.997], [0.399, 2.164, 22.931], [5.556, 0.337, 19.397], [1.529, 9.412, 14.6], [4.261, 0.399, 21.114], [0.731, 7.414, 24.741], [1.876, 9.162, 24.315], [9.787, 3.913, 23.217], [8.971, 6.922, 18.595], [8.42, 7.416, 24.69], [8.42, 0.414, 24.689], [9.56, 1.829, 19.152], [8.182, 9.288, 20.638], [4.539, 0.417, 23.213], [2.327, 8.155, 16.153], [5.649, 9.167, 22.925], [8.594, 5.576, 16.166], [8.371, 5.668, 22.731], [6.576, 8.857, 19.637], [5.165, 5.241, 16.66], [3.842, 7.565, 17.262], [5.536, 4.001, 18.853], [9.767, 7.423, 14.74], [2.63, 10.097, 16.705], [8.46, 5.781, 13.522], [10.486, 3.84, 17.176], [6.13, 10.36, 17.36], [8.303, 1.038, 17.143], [0.121, 0.742, 16.638], [5.049, 6.698, 15.653], [1.7, 7.502, 20.765], [10.003, 3.702, 13.139], [0.416, 0.444, 19.665], [3.551, 8.569, 12.164], [3.856, 5.738, 19.112], [6.205, 6.259, 14.372], [0.214, 1.14, 13.868], [1.563, 0.567, 15.58], [5.365, 8.707, 15.283], [0.114, 2.288, 12.381], [2.484, 1.972, 15.265], [4.17, 3.348, 11.558], [1.752, 3.759, 20.574], [3.366, 6.827, 14.915], [9.906, 9.343, 13.417]]}, "structure_after_r2SCAN": {"cell_angstrom": [10.5, 10.5, 30.0], "elements": "Si Si O O Si O Si O O O O O Si O O O Si O O O O Si O O Si O O O O O Si O O O O O O Si O O Si O O O Si O O O O O O Si O Si O O O Si O Si Si O Si Si Si Si Si O Si O Si O O O O Hf O Hf O O Hf O O Hf Hf Hf O Hf Hf O Hf O O O O O O O O Hf Hf O O O Hf Hf O Hf O O O O O Hf O O Hf Hf O O O Hf O O O O O Hf O O O Hf Hf O O O O Hf Hf Hf O O O O O O Nd O O Nd O O Nd O W O O W O O O O W O W O O O O Nd", "tags": "11101100101010010100111100111001100011101110011100100000011110100000011022212222111112112111122221212221221222112112221111211121112221221121212111111111111111111111111111", "positions_angstrom": [[0.654, 8.082, 10.608], [6.848, 9.385, 16.202], [9.798, 7.494, 9.933], [8.092, 8.083, 7.724], [0.08, 2.296, 8.951], [8.605, 3.289, 16.075], [3.524, 4.917, 7.749], [3.116, 3.634, 6.805], [8.038, 9.718, 10.501], [4.098, 6.416, 5.257], [9.82, 10.024, 18.792], [0.769, 2.7, 5.828], [7.367, 8.54, 11.42], [2.774, 8.664, 6.227], [2.64, 6.227, 7.39], [7.559, 1.678, 9.765], [5.498, 5.743, 5.89], [0.153, 2.892, 10.496], [1.29, 6.825, 5.302], [4.812, 10.078, 5.821], [2.147, 7.822, 9.935], [4.31, 4.704, 10.628], [6.895, 7.337, 10.438], [2.001, 2.413, 12.383], [6.309, 0.128, 6.016], [5.06, 5.32, 7.396], [6.916, 7.895, 16.948], [3.666, 5.994, 11.423], [3.394, 4.528, 9.304], [6.863, 2.955, 7.459], [2.055, 2.389, 6.784], [5.042, 1.852, 8.991], [8.459, 8.029, 12.486], [10.346, 6.828, 7.643], [1.585, 2.335, 8.342], [8.13, 5.674, 8.737], [1.214, 7.241, 12.012], [4.716, 9.76, 11.885], [2.983, 1.236, 10.347], [6.619, 6.899, 5.833], [8.707, 0.653, 10.313], [9.907, 0.826, 9.218], [4.977, 10.06, 10.321], [3.594, 10.123, 8.256], [2.75, 7.057, 5.996], [8.137, 5.2, 11.431], [5.832, 4.959, 10.173], [4.212, 0.718, 12.534], [6.418, 1.572, 5.256], [9.166, 7.465, 5.402], [6.169, 9.209, 12.32], [3.431, 10.082, 6.65], [10.021, 4.987, 5.891], [7.791, 7.989, 6.116], [2.642, 0.963, 6.286], [6.151, 4.342, 5.282], [6.517, 0.387, 7.6], [2.783, 7.348, 11.398], [8.46, 9.56, 15.787], [3.429, 1.942, 11.737], [4.13, 0.578, 9.411], [9.66, 3.036, 7.811], [7.271, 5.728, 10.212], [9.029, 7.041, 8.563], [10.364, 6.546, 6.032], [6.956, 3.012, 5.826], [6.589, 1.735, 8.486], [8.534, 3.008, 5.429], [9.867, 3.431, 6.237], [9.222, 1.173, 11.814], [9.318, 4.511, 16.815], [7.341, 9.453, 5.563], [6.393, 7.818, 24.502], [8.786, 9.566, 22.495], [3.586, 0.817, 24.449], [9.38, 7.72, 16.426], [6.064, 2.567, 22.691], [10.203, 0.813, 22.98], [6.393, 0.818, 24.502], [3.536, 9.568, 22.492], [0.645, 7.935, 19.075], [0.935, 8.022, 16.971], [4.61, 4.265, 20.829], [3.46, 2.587, 20.381], [0.662, 4.094, 18.969], [7.537, 9.566, 24.079], [1.774, 9.804, 18.884], [8.472, 2.673, 20.342], [4.951, 7.817, 22.975], [7.413, 4.282, 20.572], [3.337, 9.557, 20.439], [10.092, 0.784, 20.865], [1.877, 2.267, 18.791], [6.064, 6.066, 22.69], [3.535, 2.568, 22.493], [1.144, 0.814, 24.505], [3.535, 6.07, 22.493], [0.379, 9.548, 11.152], [8.834, 4.318, 24.454], [8.628, 5.957, 20.123], [2.289, 6.064, 24.08], [6.393, 4.318, 24.504], [0.814, 9.566, 22.692], [6.899, 6.506, 19.445], [7.538, 6.066, 24.08], [2.289, 2.565, 24.08], [1.306, 6.047, 19.114], [7.538, 2.566, 24.08], [1.143, 4.315, 24.508], [3.584, 4.317, 24.448], [4.662, 7.912, 20.79], [4.533, 9.71, 18.877], [8.785, 2.568, 22.496], [5.489, 7.82, 18.803], [8.942, 4.623, 18.451], [3.585, 7.817, 24.451], [10.201, 7.815, 22.98], [4.952, 4.318, 22.976], [7.469, 0.885, 20.662], [9.991, 4.282, 20.738], [7.309, 2.288, 18.63], [3.071, 6.008, 20.419], [0.813, 6.065, 22.693], [4.687, 2.344, 18.838], [2.072, 0.845, 20.774], [9.738, 7.863, 20.776], [0.813, 2.565, 22.695], [5.963, 0.727, 19.162], [1.732, 9.561, 14.475], [4.68, 0.79, 20.878], [1.145, 7.815, 24.505], [2.29, 9.564, 24.079], [10.201, 4.314, 22.981], [9.387, 7.181, 18.428], [8.834, 7.817, 24.455], [8.835, 0.816, 24.453], [9.969, 2.212, 18.888], [8.584, 9.68, 20.41], [4.953, 0.818, 22.977], [2.675, 8.384, 15.961], [6.064, 9.568, 22.689], [8.828, 5.839, 16.028], [8.785, 6.069, 22.495], [6.973, 9.225, 19.449], [5.6, 5.596, 16.585], [4.282, 7.932, 17.052], [5.928, 4.38, 18.723], [10.064, 7.552, 14.602], [3.026, 10.341, 16.402], [8.729, 5.911, 13.462], [10.925, 4.342, 16.987], [6.574, 10.675, 17.135], [8.718, 1.306, 16.986], [0.561, 0.979, 16.726], [5.442, 7.0, 15.505], [2.108, 7.904, 20.553], [10.065, 3.775, 13.103], [0.824, 0.832, 19.372], [3.608, 8.581, 12.077], [4.262, 6.118, 18.911], [6.55, 6.476, 14.218], [0.303, 1.189, 13.868], [1.794, 0.768, 15.418], [5.777, 8.981, 15.081], [0.157, 2.35, 12.343], [2.669, 2.177, 15.015], [4.234, 3.339, 11.538], [2.16, 4.154, 20.394], [3.752, 7.049, 14.776], [10.174, 9.405, 13.27]]}, "notes_on_the_results": {"known_limit": "Where our DFT code holds a lanthanide's 4f shell in the core, it uses pslibrary's PAW files with an added f projector. That projector was set by agreement with VASP, so a repeat in VASP isn't wholly independent. "}, "run_times": ["melt and quench of 2 cells with the learned potential PET-MAD, 64 runs (170 atoms): 2,180 to 5,684 s each on 4 vCPUs (AMD EPYC, Intel Xeon).", "r²SCAN relaxation in our DFT code, 128 runs (170 atoms): 143 to 1,262 s each on 16 vCPUs (AMD EPYC, Intel Xeon).", "HSE06 single point in our DFT code, 4 runs (170 atoms): 430 to 771 s each on 16 vCPUs (AMD EPYC, Intel Xeon)."]}